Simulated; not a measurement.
{"formula": "Dy", "space_group": "P6_3/mmc", "property": "plasma frequency and Fermi velocity", "method": {"name": "r²SCAN", "program": "Our DFT code and BoltzTraP2 26.3.1", "known_error": "In our tests on 28 metals, its plasma frequencies missed the measured ones by 13% in the median and were mostly too high, most of all in the magnets Fe and FeSn, at 1.7 and 2.6 times the measured."}, "notes": ["BoltzTraP2 interpolated the bands from 585 irreducible k-points. The sums over the Fermi surface are at 300 K, without spin–orbit coupling. The plasma frequency is Drude's, unscreened. All electrons are taken to have one mean free path λ, which isn't calculated. Correlations that make electrons heavier are left out.", "These are the figures of the magnetic order that is given, and can change much with that order.", "The remaining notes are on the crystal's structure and ground state.", "Dy is calculated as trivalent, with its 4f electrons held in the core, so their moment and levels are left out. Its PAW file is pslibrary's, regenerated with an added f projector that was set by agreement with VASP."], "caution": "The crystal's structure or ground state is in some doubt; see the notes after the results.", "values": {"plasma_frequency_eV": 3.32, "rms_fermi_velocity_1e5_m_per_s": 3.98, "resistivity_times_mean_free_path_1e-16_ohm_m2": 18.2, "lowest_plasma_frequency_eV": 3.08, "highest_plasma_frequency_eV": 3.76, "resistivity_times_mean_free_path_along_best_axis_1e-16_ohm_m2": 15.3, "resistivity_times_mean_free_path_along_worst_axis_1e-16_ohm_m2": 20.2, "spin_polarisation_of_current_percent": 3}, "structure": {"cell": {"a": 3.601, "c": 5.751}, "sites": [["Dy", "2c", "1/3", "2/3", 0.25]], "relaxed_in": "r²SCAN", "starting_structure": "a measured one from the Crystallography Open Database"}, "ground_state": {"method": "r²SCAN", "program": "our DFT code", "energy_above_hull_meV_per_atom": 0, "magnetic_order_without_4f_moments": "ferromagnetic", "kind_of_order_is_decided_in_this_method": false}, "notes_on_the_results": {"notes": ["The plasma frequency is 3.08 eV in the ab plane and 3.76 along c, with a root mean square of 3.32.", "The resistivity times λ is 20.2 × 10⁻¹⁶ Ω m² in the ab plane and 15.3 along c, with a harmonic mean of 18.2.", "The mean plasma frequency is 2.39 eV for the majority spin and 2.31 eV for the minority spin, which add in squares. In these sums the two spins have 0.43 and 0.43 states per eV and atom, with root-mean-square velocities of 4.06 and 3.89 × 10⁵ m/s. With one relaxation time, the current's spin polarisation is 3%, in favour of the majority spin.", "The remaining notes are on the crystal's structure and ground state.", "The magnetic order is undecided, since the lowest states are too close to rank with confidence. DFT often gives a metal weak moments, outside its 4f shells, that the real one lacks, so this one's may not be real."]}, "run_times": {"this_property": ["Our DFT code, r²SCAN single point with band energies, 5 runs (2 atoms, 3,888 k-points, spin-polarised): from 22 s (bands at 105 k-points) to 32 s (bands at 585 k-points) on 4 vCPUs (AMD EPYC), summing to 2.2 min.", "BoltzTraP2, band interpolation and Boltzmann transport, 3 runs (2 atoms, 7 bands): from 6 s (105 irreducible k-points) to 9 s (585 irreducible k-points) on 4 vCPUs (AMD EPYC), summing to 21 s.", "Together these used 10 vCPU-minutes."]}}